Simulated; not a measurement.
{"formula": "Ti4TaNi5Sn5", "space_group": "R3m", "property": "electric field gradients and quadrupole couplings", "method": {"name": "r²SCAN", "program": "our DFT code", "known_error": "In our tests on 74 crystals, 83 quadrupole couplings of various elements lay typically 10% from the measured ones, and within 25% four times in five, though small ones can be far off."}, "notes": ["The gradients are for atoms at rest. Vzz is the tensor's principal value of largest size. A coupling is the size of eQVzz/h, for the isotope's tabulated quadrupole moment Q (Stone, IAEA, INDC(NDS)-0833, 2021). A site's number counts its element's sites in the structure's order.", "Spin–orbit coupling is left out, which can move the gradients at and beside Ta and Sn. In our tests it moved some heavy elements' by next to nothing, and Bi's in Bi₂Se₃ by over half."], "caution": "Some of these results are doubtful; see the notes after them.", "values": {"sites": {"Ti1": {"Vzz_1e21_V_per_m2": -0.27, "asymmetry": 0.0, "Vzz_axis": "along c (towards a neighbouring Ni)", "isotope": "49Ti", "quadrupole_coupling_size_MHz": 1.59, "highest_NQR_line_MHz": 0.341}, "Ti2": {"Vzz_1e21_V_per_m2": 0.94, "asymmetry": 0.0, "Vzz_axis": "along c (towards a neighbouring Ni)", "isotope": "49Ti", "quadrupole_coupling_size_MHz": 5.63, "highest_NQR_line_MHz": 1.21}, "Ti3": {"Vzz_1e21_V_per_m2": -0.12, "asymmetry": 0.0, "Vzz_axis": "along c (towards a neighbouring Ni)", "isotope": "49Ti", "quadrupole_coupling_size_MHz": 0.73, "highest_NQR_line_MHz": 0.156}, "Ti4": {"Vzz_1e21_V_per_m2": 0.22, "asymmetry": 0.0, "Vzz_axis": "along c (towards a neighbouring Ni)", "isotope": "49Ti", "quadrupole_coupling_size_MHz": 1.3, "highest_NQR_line_MHz": 0.279}, "Ta": {"Vzz_1e21_V_per_m2": -3.69, "asymmetry": 0.0, "isotope": "181Ta", "quadrupole_coupling_size_MHz": 283, "highest_NQR_line_MHz": 60.6}, "Ni1": {"Vzz_1e21_V_per_m2": 0.15, "asymmetry": 0.0, "isotope": "61Ni", "quadrupole_coupling_size_MHz": 0.601, "highest_NQR_line_MHz": 0.3}, "Ni2": {"Vzz_1e21_V_per_m2": -0.67, "asymmetry": 0.0, "isotope": "61Ni", "quadrupole_coupling_size_MHz": 2.62, "highest_NQR_line_MHz": 1.31}, "Ni3": {"Vzz_1e21_V_per_m2": 0.02}, "Ni4": {"Vzz_1e21_V_per_m2": 0.44, "asymmetry": 0.0, "isotope": "61Ni", "quadrupole_coupling_size_MHz": 1.73, "highest_NQR_line_MHz": 0.865}, "Ni5": {"Vzz_1e21_V_per_m2": 0.08, "asymmetry": 0.0, "isotope": "61Ni", "quadrupole_coupling_size_MHz": 0.314, "highest_NQR_line_MHz": 0.157}, "Sn1": {"Vzz_1e21_V_per_m2": 0.18, "asymmetry": 0.0}, "Sn2": {"Vzz_1e21_V_per_m2": 2.96, "asymmetry": 0.0}, "Sn3": {"Vzz_1e21_V_per_m2": -0.84, "asymmetry": 0.0}, "Sn4": {"Vzz_1e21_V_per_m2": 1.19, "asymmetry": 0.0}, "Sn5": {"Vzz_1e21_V_per_m2": -3.33, "asymmetry": 0.0}}}, "structure": {"cell": {"a": 4.182, "c": 51.255}, "sites": [["Ti", "3a", 0, 0, 0], ["Ti", "3a", 0, 0, 0.1986], ["Ti", "3a", 0, 0, 0.3993], ["Ti", "3a", 0, 0, 0.799], ["Ta", "3a", 0, 0, 0.5997], ["Ni", "3a", 0, 0, 0.0492], ["Ni", "3a", 0, 0, 0.2501], ["Ni", "3a", 0, 0, 0.4491], ["Ni", "3a", 0, 0, 0.6492], ["Ni", "3a", 0, 0, 0.8491], ["Sn", "3a", 0, 0, 0.0992], ["Sn", "3a", 0, 0, 0.3005], ["Sn", "3a", 0, 0, 0.4989], ["Sn", "3a", 0, 0, 0.6995], ["Sn", "3a", 0, 0, 0.8986]], "relaxed_in": "r²SCAN", "starting_structure": "a guess, made by putting other elements into another crystal's structure, and relaxing or resizing it with learned potentials"}, "ground_state": {"method": "r²SCAN", "program": "our DFT code", "energy_above_hull_meV_per_atom": 14, "magnetic_order": "none"}, "notes_on_the_results": {"notes": ["The gradient at Ni1, Ni2, Ni3, Ni4 and Ni5 is less sure than the known error says. In our repeats of gradients over 0.3 × 10²¹ V/m² that passed our other checks, our DFT code's and VASP's sizes differed by over a quarter at 17 of 48 sites of Ni and 12 of 44 of Ir, against 4% of all others.", "At Ta, Ni1, Ni2, Ni3, Ni4, Ni5, Sn1, Sn2, Sn3, Sn4 and Sn5, a coarser mesh of k-points may change the gradient by up to a quarter, or by 0.04 × 10²¹ V/m² where it is small.", "At Ni3 the asymmetry comes out as 0.00, and 61Ni's coupling and highest NQR line as 0.072 and 0.036 MHz. Only Vzz is given as a value, and it shows only that the gradient is near zero, since in a metal so small a one may be mostly the k-mesh's noise.", "The remaining notes are on the crystal's structure and ground state.", "The ground state's Fermi level lies about 0.4 eV above a gap of about 0.4 eV, with 1 electron between them for every 15 atoms."]}, "run_times": {"this_property": ["Our DFT code, r²SCAN single point with electric field gradients (15 atoms, 675 k-points): 39 s on 16 vCPUs (AMD EPYC).", "Our DFT code, r²SCAN single point with electric field gradients (15 atoms, 361 k-points): 89 s on 4 vCPUs (AMD EPYC).", "Together these used 16 vCPU-minutes."]}}